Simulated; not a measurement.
{"formula": "Ba2Ag5CmS6", "space_group": "C2/m", "property": "band gap", "method": {"name": "HSE06, without phonons or spin–orbit coupling, but for the values that name the coupling", "program": "dft", "known_error": "We have no test on such magnets, and in our tests on four magnetic dioxides of actinides HSE06 missed the measured gap by 0.3 eV on average."}, "notes": ["Whether the gap is direct is judged in the zone of the magnetic cell, which is twice as large as the crystal's primitive cell and folds its bands.", "That is with the moments along c, and is only an estimate, since a magnet's band edges may be other states in the two methods.", "The remaining notes are on the crystal's structure and ground state.", "Nearly all the compounds of Cm from which the hull is built are copies of like elements' compounds, so a missing competing phase is likelier than usual.", "r²SCAN can choose the wrong magnetic order, or give one to a crystal that really has none."], "values": {"band_gap_eV": 2.27, "gap_type": "indirect", "least_direct_gap_eV": 2.42, "band_gap_with_spin_orbit_eV": 2.25}, "structure": {"cell": {"a": 13.98, "b": 4.215, "c": 11.225, "beta": 94.94}, "sites": [["Ag", "2a", 0, 0, 0], ["Ag", "4i", 0.019, 0, 0.2529], ["Ag", "4i", 0.3559, 0, 0.0396], ["Ba", "4i", 0.2526, 0, 0.7056], ["Cm", "2d", 0, 0.5, 0.5], ["S", "4i", 0.1281, 0, 0.4511], ["S", "4i", 0.1584, 0, 0.1003], ["S", "4i", 0.4133, 0, 0.2636]], "relaxed_in": "r²SCAN", "starting_structure": "a guess, made by putting other elements into another crystal's structure, with its cell estimated from like compounds, by learned potentials and a fit to DFT's volumes"}, "ground_state": {"method": "r²SCAN", "program": "dft", "energy_above_hull_meV_per_atom": 0, "band_gap_eV": 1.71, "band_gap_with_spin_orbit_eV": 1.69, "magnetic_order": "antiferromagnetic"}, "notes_on_the_results": {"notes": ["The gap with spin–orbit coupling is HSE06's, less the 0.02 eV that the coupling takes from the gap in r²SCAN on this structure."]}, "run_times": {"this_property": ["HSE06 single point with band energies (28 atoms, 12 k-points, bands at 8 k-points, spin-polarised): 24 min on 32 vCPUs (Intel Xeon)."]}}